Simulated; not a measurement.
{"formula": "Sc4TiZn5", "space_group": "P4/mmm", "property": "plasma frequency and Fermi velocity", "method": {"name": "r²SCAN", "program": "The DFT code and BoltzTraP2 26.3.1", "known_error": "In our tests on 28 metals, its plasma frequencies missed the measured ones by 13% in the median and were mostly too high, most of all in the magnets Fe and FeSn, at 1.7 and 2.6 times the measured."}, "notes": ["BoltzTraP2 interpolated the bands from 1820 irreducible k-points. The sums over the Fermi surface are at 300 K, without spin–orbit coupling, averaged over magnetic domains. The plasma frequency is Drude's, unscreened. All electrons are taken to have one mean free path λ, which isn't calculated. Correlations that make electrons heavier are left out.", "These are the figures of the magnetic order that is given, and can change much with that order.", "The remaining notes are on the crystal's structure and ground state.", "r²SCAN can give a metal moments that are too large, or that the real one lacks, and can choose the wrong order."], "values": {"plasma_frequency_eV": 3.5, "rms_fermi_velocity_1e5_m_per_s": 3.58, "resistivity_times_mean_free_path_1e-16_ohm_m2": 15.3, "lowest_plasma_frequency_eV": 3.3, "highest_plasma_frequency_eV": 3.6, "resistivity_times_mean_free_path_along_best_axis_1e-16_ohm_m2": 14.7, "resistivity_times_mean_free_path_along_worst_axis_1e-16_ohm_m2": 16.7}, "structure": {"cell": {"a": 3.314, "c": 16.24}, "sites": [["Sc", "2g", 0, 0, 0.1908], ["Sc", "2g", 0, 0, 0.397], ["Ti", "1a", 0, 0, 0], ["Zn", "1d", 0.5, 0.5, 0.5], ["Zn", "2h", 0.5, 0.5, 0.0888], ["Zn", "2h", 0.5, 0.5, 0.2938]], "relaxed_in": "r²SCAN", "starting_structure": "a calculated one from the Alexandria database"}, "ground_state": {"method": "r²SCAN", "program": "dft", "energy_above_hull_meV_per_atom": 13, "magnetic_order": "antiferromagnetic"}, "notes_on_the_results": {"notes": ["The plasma frequency is 3.60 eV in the ab plane and 3.30 along c, with a root mean square of 3.50. On their own k-mesh, these sums have 0.65 states per eV and atom at the Fermi level.", "The resistivity times λ is 14.7 × 10⁻¹⁶ Ω m² in the ab plane and 16.7 along c, with a harmonic mean of 15.3."]}, "run_times": {"this_property": ["r²SCAN single point with band energies, 12 runs (20 atoms, 256 k-points, spin-polarised): from 35 s (bands at 51 k-points) to 2.2 min (bands at 320 k-points) on 16 vCPUs (AMD EPYC), summing to 19 min.", "BoltzTraP2, band interpolation and Boltzmann transport, 5 runs (20 atoms, 26 bands): from 5 s (270 irreducible k-points) to 26 s (1,820 irreducible k-points) on 4 vCPUs (AMD EPYC), summing to 54 s.", "Together these used 5.0 vCPU-hours."]}}